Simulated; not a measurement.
{"formula": "Ir2VAl", "space_group": "P4/mmm", "property": "plasma frequency and Fermi velocity", "method": {"name": "r²SCAN", "program": "The DFT code and BoltzTraP2 26.3.1", "known_error": "In our tests on 28 metals, its plasma frequencies missed the measured ones by 13% in the median and were mostly too high, most of all in the magnets Fe and FeSn, at 1.7 and 2.6 times the measured."}, "notes": ["BoltzTraP2 interpolated the bands from 430 irreducible k-points. The sums over the Fermi surface are at 300 K, without spin–orbit coupling, averaged over magnetic domains. The plasma frequency is Drude's, unscreened. All electrons are taken to have one mean free path λ, which isn't calculated. Correlations that make electrons heavier are left out.", "These are the figures of the magnetic order that is given, and can change much with that order.", "The remaining notes are on the crystal's structure and ground state.", "r²SCAN can give a metal moments that are too large, or that the real one lacks, and can choose the wrong order."], "caution": "The crystal's structure or ground state is in some doubt; see the notes after the results.", "structure": {"cell": {"a": 2.837, "c": 6.77}, "sites": [["Ir", "2g", 0, 0, 0.2577], ["V", "1c", 0.5, 0.5, 0], ["Al", "1d", 0.5, 0.5, 0.5]], "relaxed_in": "r²SCAN", "starting_structure": "a calculated one from the Alexandria database"}, "values": {"plasma_frequency_eV": 4.85, "rms_fermi_velocity_1e5_m_per_s": 5.75, "resistivity_times_mean_free_path_1e-16_ohm_m2": 13.1, "lowest_plasma_frequency_eV": 3.8, "highest_plasma_frequency_eV": 6.45, "resistivity_times_mean_free_path_along_best_axis_1e-16_ohm_m2": 8.06, "resistivity_times_mean_free_path_along_worst_axis_1e-16_ohm_m2": 19.1}, "ground_state": {"method": "r²SCAN", "program": "dft", "energy_above_hull_meV_per_atom": 10, "magnetic_order": "antiferromagnetic"}, "notes_on_the_results": {"notes": ["The plasma frequency is 3.80 eV in the ab plane and 6.45 along c, with a root mean square of 4.85. On their own k-mesh, these sums have 0.37 states per eV and atom at the Fermi level.", "The resistivity times λ is 19.1 × 10⁻¹⁶ Ω m² in the ab plane and 8.06 along c, with a harmonic mean of 13.1.", "The remaining notes are on the crystal's structure and ground state.", "In its magnetic order, a distortion shifts atoms by up to 0.03 Å, which is averaged out in the structure that is given."]}, "run_times": {"this_property": ["r²SCAN single point with band energies, 5 runs (16 atoms, 1,152 k-points, spin-polarised): from 53 s (bands at 69 k-points) to 85 s (bands at 430 k-points) on 16 vCPUs (AMD EPYC), summing to 5.8 min.", "BoltzTraP2, band interpolation and Boltzmann transport, 3 runs (16 atoms, 20 bands): from 7 s (69 irreducible k-points) to 12 s (430 irreducible k-points) on 4 vCPUs (AMD EPYC), summing to 28 s.", "Together these used 94 vCPU-minutes."]}}